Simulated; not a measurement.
{"formula": "NaCuAl2Se4", "space_group": "I-42m", "property": "relaxed structure and formation energy", "method": {"name": "r²SCAN", "program": "dft", "known_error": "On compounds other than oxides and halides in our tests, it missed measured formation enthalpies by 0.06 eV per atom and volumes by 1.6% on average. Its competing phases and elements may have used any of our builds. Put on one zero, their energies agreed within 0.13 meV per atom in nine of ten, but about one magnetic run in fifty ended in another state."}, "notes": ["A learned potential took the relaxation's first steps, and DFT finished it. No distortion of lower symmetry was looked for, except any that an order of spins or orbitals brings, so the crystal may be unstable against one.", "The hull is built from a list of measured and predicted phases of these elements, in the same method. Most of those were relaxed by a learned potential and then loosely by DFT, which in a few left the potential's cell as it was.", "In our tests the cohesive energies of 22 transition metals missed by 0.4 eV per atom on average, and a compound carries its elements' errors in proportion.", "The formation energy is relative to bcc Na, fcc Cu, fcc Al and trigonal Se.", "Our list of phases has no other structure of this formula, so none was compared.", "r²SCAN puts Cu's and Ag's filled d levels too high, so such a compound's gap is typically 0.6 to 1.1 eV too narrow, and can close."], "values": {"formation_energy_eV_per_atom": -0.914, "energy_above_hull_meV_per_atom": 77, "cohesive_energy_eV_per_atom": 3.7, "band_gap_eV": 1.55, "gap_is_direct": true, "least_direct_gap_eV": 1.55, "density_g_per_cm3": 3.98, "volume_Å3_per_atom": 23.8, "magnetic_order": "none", "dimensions_of_bonding": 3, "is_polar": false, "nearest_neighbours_Å": {"Al–Se": 2.42, "Cu–Se": 2.46, "Na–Se": 2.71}, "neighbours": {"Na": "4 Se at 2.71 Å [NaSe₄ tetrahedron, angles 104 to 112°]", "Cu": "4 Se at 2.46 Å [CuSe₄ tetrahedron, angles 95 to 117°]", "Al": "4 Se at 2.42 Å [AlSe₄ tetrahedron]", "Se": "2 Al at 2.42 Å, 1 Cu at 2.46 Å and 1 Na at 2.71 Å"}, "shortest_distances_of_other_pairs_Å": {"Na–Cu": 3.94, "Al–Al": 3.94}, "lowest_mixture_of_other_formulas": [{"formula": "CuAlSe2", "space_group": "I-42d", "share_of_atoms": 0.5, "formation_energy_eV_per_atom": -0.753, "structure_is_from": "the Materials Project"}, {"formula": "NaAlSe2", "space_group": "I-42d", "share_of_atoms": 0.5, "formation_energy_eV_per_atom": -1.23, "structure_is_from": "our own calculations"}], "energy_above_that_mixture_meV_per_atom": 77}, "structure": {"cell": {"a": 5.575, "c": 12.253}, "sites": [["Na", "2a", 0, 0, 0], ["Cu", "2b", 0, 0, 0.5], ["Al", "4d", 0, 0.5, 0.25], ["Se", "8i", 0.2295, 0.2295, 0.3638]], "relaxed_in": "r²SCAN", "before_relaxation": {"source": "a calculated one from the Alexandria database", "space_group": "I-42m", "cell": {"a": 5.62, "c": 12.411}, "sites": [["Na", "2a", 0, 0, 0], ["Cu", "2b", 0, 0, 0.5], ["Al", "4d", 0, 0.5, 0.25], ["Se", "8i", 0.2289, 0.2289, 0.3638]]}}, "notes_on_the_results": {"notes": ["Through its 4 Se, Na shares corners with 4 Cu and 8 Al. Through its 4 Se, Cu shares corners with 4 Na and 8 Al. Through its 4 Se, Al shares corners with 4 Na, 4 Cu and 4 Al (Al–Se–Al 109°).", "No moments survive from a start with parallel spins.", "The band gap is direct, at Γ."]}, "run_times": {"relaxation_and_ground_state": ["The learned potential PET-MAD, first guess at the structure, which DFT may not use (8 atoms): 14 s on 4 vCPUs (AMD EPYC).", "r²SCAN single point, 2 runs (8 atoms): 15 s (200 k-points) and 18 s (75 k-points, spin-polarised) on 4 vCPUs (Intel Xeon).", "r²SCAN relaxation (8 atoms, 75 k-points, 4 steps): 15 s on 4 vCPUs (Intel Xeon).", "r²SCAN single point with band energies, 2 runs (8 atoms, 75 k-points): 10 s (bands at 10 k-points) and 15 s (bands at 39 k-points) on 4 vCPUs (Intel Xeon).", "Together these used 5.8 vCPU-minutes."]}}